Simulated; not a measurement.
{"formula": "Lu2TiO5", "space_group": "Cmcm", "property": "relaxed structure and formation energy", "method": {"name": "r²SCAN", "program": "dft", "known_error": "On oxides and halides in our tests, it missed measured formation enthalpies by 0.07 eV per atom and volumes by 1% on average. Its competing phases and elements may have used any of our builds. Put on one zero, their energies agreed within 0.13 meV per atom in nine of ten, but about one magnetic run in fifty ended in another state."}, "notes": ["A learned potential took the relaxation's first steps, and DFT finished it. No distortion of lower symmetry was looked for, except any that an order of spins or orbitals brings, so the crystal may be unstable against one.", "The hull is built from a list of measured and predicted phases of these elements, in the same method. Most of those were relaxed by a learned potential and then loosely by DFT, which in a few left the potential's cell as it was.", "In our tests the cohesive energies of 22 transition metals missed by 0.4 eV per atom on average, and a compound carries its elements' errors in proportion.", "A label such as O1 counts that element's sites, in the structure's order.", "The formation energy is relative to hcp Lu (ferromagnetic in r²SCAN, unlike the real metal; the moments lower that metal by about 25 meV per Lu atom), ω-Ti (lower in r²SCAN than its usual form) and O₂ molecules.", "The relaxed crystal is itself among the listed phases, one from the Materials Project.", "In a wide-gap oxide of Ti, V, Nb, Ta, Mo or W, the gap in r²SCAN is typically 0 to 15% below the measured edge of absorption, by our tests."], "structure": {"cell": {"a": 4.001, "b": 10.754, "c": 10.31}, "sites": [["Lu", "8f", 0, 0.1428, 0.0691], ["Ti", "4c", 0, 0.8278, 0.25], ["O", "4c", 0, 0.2734, 0.25], ["O", "8f", 0, 0.0501, 0.6226], ["O", "8f", 0, 0.292, 0.5904]], "relaxed_in": "r²SCAN", "before_relaxation": {"source": "a calculated one from the Materials Project", "space_group": "Cmcm", "cell": {"a": 4.036, "b": 10.743, "c": 10.361}, "sites": [["Lu", "8f", 0, 0.1425, 0.0683], ["Ti", "4c", 0, 0.8244, 0.25], ["O", "4c", 0, 0.2678, 0.25], ["O", "8f", 0, 0.0512, 0.6229], ["O", "8f", 0, 0.2945, 0.5879]]}}, "values": {"formation_energy_eV_per_atom": -3.633, "energy_above_hull_meV_per_atom": 64, "cohesive_energy_eV_per_atom": 7.08, "band_gap_eV": 3.34, "gap_is_direct": false, "least_direct_gap_eV": 3.42, "density_g_per_cm3": 7.15, "volume_Å3_per_atom": 13.86, "magnetic_order": "none", "dimensions_of_bonding": 3, "is_polar": false, "nearest_neighbours_Å": {"Ti–O": 1.86, "Lu–O": 2.13}, "neighbours": {"Lu": "6 O at 2.13 to 2.34 Å", "Ti": "6 O (2 at 1.86, 2 at 2.08 and 2 at 2.09 Å, the nearest two 90° apart) [TiO₆ octahedron, uneven bonds, angles 80 to 104°]", "O1": "2 Ti at 2.08 Å (147° apart) and 2 Lu at 2.34 Å", "O2": "1 Ti at 1.86 Å and 2 Lu at 2.15 and 2.21 Å", "O3": "1 Ti at 2.09 Å and 3 Lu (2 at 2.13 and 1 at 2.30 Å)"}, "shortest_distances_of_other_pairs_Å": {"Lu–Ti": 3.3, "Lu–Lu": 3.37}, "lowest_mixture_of_other_formulas": [{"formula": "Lu2Ti2O7", "space_group": "P2_1", "share_of_atoms": 0.688, "formation_energy_eV_per_atom": -3.617, "structure_is_by_analogy": true}, {"formula": "Lu2O3", "space_group": "Ia-3", "share_of_atoms": 0.312, "formation_energy_eV_per_atom": -3.86, "structure_is_from": "the Materials Project"}], "energy_above_that_mixture_meV_per_atom": 60}, "notes_on_the_results": {"notes": ["Through its 6 O, Lu shares edges with 3 Lu and 3 Ti, and corners with 3 Lu (Lu–O–Lu 106 to 140°) and 1 Ti. Through its 6 O, Ti shares edges with 6 Lu, and corners with 2 Lu and 2 Ti (Ti–O–Ti 147°).", "The crystal lies 64 meV per atom above another structure of this formula, one from the Materials Project in space group Pnma. That structure has a formation energy of −3.697 eV per atom and 12.8 Å³ per atom, and is listed with 32 atoms in its primitive cell. On its own mesh of k-points, that structure's gap is 3.6 eV in r²SCAN.", "No moments survive from a start with parallel spins.", "The band gap is indirect, from a point near k = (0.31, 0, 0) to Γ. The least direct gap lies at a point near k = (0.37, 0, 0). Here k is in the reciprocal axes of the conventional cell."]}, "run_times": {"relaxation_and_ground_state": ["The learned potential PET-MAD, first guess at the structure, which DFT may not use (16 atoms): 12 s on 4 vCPUs (Intel Xeon).", "r²SCAN single point (16 atoms, 48 k-points, spin-polarised): 3 s on one H100 GPU.", "r²SCAN single point (16 atoms, 180 k-points): 20 s on 4 vCPUs (Intel Xeon 6975P-C).", "r²SCAN relaxation (16 atoms, 48 k-points, 6 steps): 12 s on 4 vCPUs (Intel Xeon 6975P-C).", "r²SCAN single point with band energies, 3 runs (16 atoms, 48 k-points): from 16 s (bands at 23 k-points) to 20 s (bands at 72 k-points) on 4 vCPUs (Intel Xeon), summing to 53 s.", "Together these used 6.5 vCPU-minutes and 3 s of an H100."]}}